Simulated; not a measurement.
{"formula": "CoNi4Ru", "space_group": "C2/m", "property": "orbital make-up of the electronic states", "method": {"name": "r²SCAN, with Löwdin's projections of the states", "program": "our DFT code", "known_error": "In our tests on 61 crystals, our DFT code and VASP agreed within 0.05 eV on a centre and 1 point on a share nine times in ten, but another choice of orbitals often changes a share by 10 to 60% of itself, and typically moves a centre by 0.1 eV, or by 0.3 for an early metal's d and 0.7 for a metal's p."}, "notes": ["Our DFT code projects the states on free atoms' orbitals, made orthogonal by Löwdin's method, and our own script averages over energy, so counts and shares are approximate.", "A shell's centre is the mean energy of the middle 80% of its filled states, over all its element's atoms, and its marks are the means around their 10% and 90% points. Its count includes its share of the bonds, so a formally empty shell has one too.", "Energies are from the Fermi level, and states are counted down to −12 eV. A shell may have gaps between its marks, so its centre is a mean and needn't be a level. Weight in a distant band can pull a mark far out, and the centre too.", "Densities of states are of both spins, and are converged to about 5%, except beside narrow peaks and in dips. Those at the Fermi level are averaged over about 0.1 eV, so beside a steep edge they take in its tail.", "The rest of the states lies in shells that aren't named, such as most elements' outer s, or in no orbital, as between the atoms. Most metals' empty p shells aren't projected on, so their neighbours' counts and shares take in part of that weight.", "The remaining notes are on the crystal's structure and ground state.", "r²SCAN puts the magnetic metals Cr, Fe and Co too low in energy beside many of their compounds, so one that has been made can seem unstable, most of all where that element is among its competing phases.", "r²SCAN can give a metal moments that are too large, or that the real one lacks, and can choose the wrong order."], "caution": "The crystal's structure or ground state is in some doubt; see the notes after the results.", "structure": {"cell": {"a": 7.913, "b": 3.585, "c": 5.018, "beta": 108.52}, "sites": [["Co", "2a", 0, 0, 0], ["Ni", "4i", 0.3299, 0, 0.1608], ["Ni", "4i", 0.3353, 0, 0.673], ["Ru", "2c", 0, 0, 0.5]], "relaxed_in": "r²SCAN", "starting_structure": "a calculated one from the Alexandria database"}, "values": {"filled_shells": {"Co 3d": {"electrons_per_atom": 7.7, "centre_eV": -2.95, "lower_mark_eV": -5.0, "upper_mark_eV": -0.8}, "Ni 3d": {"electrons_per_atom": 8.8, "centre_eV": -2.25, "lower_mark_eV": -4.3, "upper_mark_eV": -0.7}, "Ru 4d": {"electrons_per_atom": 7.4, "centre_eV": -3.07, "lower_mark_eV": -5.4, "upper_mark_eV": -0.6}}, "states_at_the_fermi_level_per_eV_per_atom": 0.68, "mean_states_per_eV_per_atom_in_ranges_from_the_fermi_level": {"−1.5 to 0 eV": 1.69, "−0.3 to 0 eV": 1.04, "0 to 0.3 eV": 0.68, "0 to 1.5 eV": 0.86}, "shares_at_the_fermi_level_percent": {"Ni 3d": 59, "Ru 4d": 18, "Co 3d": 13, "the rest": 11}, "states_at_the_fermi_level_per_eV_per_atom_of_its_element": {"Co 3d": 0.53, "Ni 3d": 0.6, "Ru 4d": 0.72}}, "ground_state": {"method": "r²SCAN", "program": "our DFT code", "energy_above_hull_meV_per_atom": 65, "magnetic_order": "ferromagnetic"}, "notes_on_the_results": {"notes": ["Within 1.5 eV of the Fermi level the density of states, per eV and atom and averaged over about 0.1 eV, is highest (2.60) at −1.40 eV. Within 1.5 eV of the Fermi level it is lowest (0.53) at the upper end of that range.", "The remaining notes are on the crystal's structure and ground state.", "The ground state leaves out spin–orbit coupling, which is strong on Ru, and can change or remove the moments, and with them the order and any gap."]}, "run_times": {"this_property": ["Our DFT code, r²SCAN single point with density of states (6 atoms, 968 k-points, 5,600-point k-mesh for the density of states, spin-polarised): 91 s on 16 vCPUs (Intel Xeon)."]}}